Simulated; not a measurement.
{"formula": "CsAcMnTe3", "space_group": "P2_1/m", "property": "electric field gradients and quadrupole couplings", "method": {"name": "r²SCAN+rVV10", "program": "dft", "known_error": "In our tests on 74 crystals, none a known magnet or with a U, 83 quadrupole couplings lay typically 10% from the measured ones, but small ones can be far off, and in four salts with nearly degenerate d orbitals Fe's Mössbauer splittings were mostly 1.6 to 3 times too large."}, "notes": ["The gradients are for atoms at rest. Vzz is the tensor's principal value of largest size. A coupling is the size of eQVzz/h, for the isotope's tabulated quadrupole moment Q (Stone, IAEA, INDC(NDS)-0833, 2021). A site's number counts its element's sites in the structure's order.", "Spin–orbit coupling is left out, which can move the gradients at and beside Te. In our tests it moved some heavy elements' by next to nothing, and Bi's in Bi₂Se₃ by over half.", "We haven't compared a gradient at Ac with measurement, so the known error doesn't cover it.", "The gradients are those of the magnetic state, whose order, uneven filling of the orbitals or slight distortion can give a site a gradient or an asymmetry that the structure's symmetry forbids. Where it makes a site's atoms differ, the largest is given. An NQR line leaves out the hyperfine field of that order, which would split it.", "The remaining notes are on the crystal's structure and ground state.", "Without a U, the gap in r²SCAN+rVV10 of a compound with moments on an open d shell can be several times too narrow.", "With spin–orbit coupling a gap in r²SCAN+rVV10 is usually too narrow, so it needn't be nearer the real one than the gap without.", "r²SCAN+rVV10 can choose the wrong magnetic order, or give one to a crystal that really has none."], "values": {"sites": {"Cs": {"Vzz_1e21_V_per_m2": -3.3, "asymmetry": 0.21, "isotope": "133Cs", "quadrupole_coupling_size_MHz": 0.274, "highest_NQR_line_MHz": 0.058}, "Mn": {"Vzz_1e21_V_per_m2": -2.23, "asymmetry": 0.42, "Vzz_axis": "at 23° to its shortest bond (to Te)", "isotope": "55Mn", "quadrupole_coupling_size_MHz": 17.8, "highest_NQR_line_MHz": 5.17}, "Ac": {"Vzz_1e21_V_per_m2": 10.3, "asymmetry": 0.0}, "Te1": {"Vzz_1e21_V_per_m2": 12.3, "asymmetry": 0.15}, "Te2": {"Vzz_1e21_V_per_m2": -2.27, "asymmetry": 0.42}, "Te3": {"Vzz_1e21_V_per_m2": -11.5, "asymmetry": 0.76}}}, "structure": {"cell": {"a": 10.539, "b": 4.7, "c": 10.764, "beta": 106.52}, "sites": [["Cs", "2e", 0.2014, 0.25, 0.2375], ["Mn", "2e", 0.0771, 0.25, 0.5998], ["Ac", "2e", 0.6716, 0.25, 0.1431], ["Te", "2e", 0.1053, 0.25, 0.8569], ["Te", "2e", 0.5375, 0.25, 0.827], ["Te", "2e", 0.8148, 0.25, 0.4712]], "relaxed_in": "r²SCAN+rVV10", "starting_structure": "a calculated one from the Alexandria database"}, "ground_state": {"method": "r²SCAN+rVV10", "program": "dft", "energy_above_hull_meV_per_atom": 43, "magnetic_order": "antiferromagnetic"}, "notes_on_the_results": {"notes": ["By Löwdin's projections, Mn's d orbitals hold 5.40 electrons, and dxy + dx²−y² − (dxz + dyz)/2 − dz² is −0.03, with z along the axis of Vzz. These counts move charge from anions to cations, so they compare only between sites with like neighbours, and to about 0.03 electron. A positive imbalance makes Vzz more positive, but uneven p orbitals, which aren't counted, often outweigh it."]}, "run_times": {"this_property": ["r²SCAN+rVV10 single point with electric field gradients (12 atoms, 72 k-points, spin-polarised): 1.8 min on 16 vCPUs (Intel Xeon).", "r²SCAN+rVV10 single point (12 atoms, 72 k-points, spin-polarised): 3.0 min on 16 vCPUs (Intel Xeon).", "Together these used 77 vCPU-minutes."]}}